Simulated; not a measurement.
{"film": "amorphous In–Zn oxide (In:Zn = 5:1)", "defect": "one H in an oxygen vacancy", "method": "Plane-wave PAW DFT in VASP 6.6.1, with the potentials In_d, Ga_d_GW, Zn, O and H, at 450 eV, in a periodic amorphous cell of about 72 metal atoms, made self-consistent at the one k-point (¼, ¼, ¼). Each run begins with a rough one in PBEsol, which in a charged cell gives a BRMIX warning, as it starts from neutral atoms. Every run is a single point at a structure that r²SCAN relaxed in our DFT code, in a cell that a learned potential had quenched. A defect's structure is a minimum from a search about one site. It needn't be the lowest there, nor its charge the stable one. The cell has one defect for about 100 O, and a uniform background cancels any charge. Its O are matched to the perfect film's by the least movement, which also names any vacant site, and a distance from the defect is from the nearest of that site and its H. r²SCAN and LAK are meta-GGAs, and HSE06 is a screened hybrid. A quadrupole coupling, as NMR sees it, is C_Q = eQV_zz/h, where V_zz is the largest principal value in size of the electric field gradient at the nucleus, with the atoms at rest and no spin. η is that tensor's asymmetry, from 0 to 1, and near 1 the sign of C_Q means little. Q is 2.85783 for ²H, −25.58 for ¹⁷O, 772 for ¹¹⁵In, 107 for ⁷¹Ga and 122 for ⁶⁷Zn, in mb (Pyykkö, Mol. Phys. 116, 1328, 2018), the last good to 8%. The cores are frozen, so their polarisation is left out. The atoms described are any H, any hydroxyl's O, the nearest metal to any H on metal and, where electrons are trapped, the nearby metal or pair of metals whose spheres gain most s electrons in r²SCAN. Beside an H, those must also match the metals that hold the electrons in our DFT code. If that leaves no O or no metal, the most changed one is added, which is that within 4 Å whose 1s level the defect moves most, up or down. In, Ga and Zn count as bonded to O within 2.65, 2.35 and 2.5 Å, and to H within 2.45, 2.2 and 2.25, and H to O within 1.3.", "film's_making": "The film is modelled by 7 cubic, periodic and stoichiometric cells of 174 atoms, with no surface and no hydrogen of their own. A learned potential cooled each from a melt, at 30 K/ps from 1,900 to 700 K, at no pressure. Most compositions were cooled more slowly, but those like this one then tend to crystallise. 1 more of this film's cells was dropped for beginning to crystallise. r²SCAN relaxed the cells to zero pressure, though a cube keeps a shear stress of about 1 GPa, and aged them: it put a vacancy (neutral, and +2) or a proton at each O, or a hydride beside each metal atom, relaxed, undid that and relaxed again, and kept any form that was over 0.04 eV lower with no O–O or metal–metal bond. A wider search can still find lower ones. A sputtered or ALD film isn't made so, and its structure may differ.", "known_errors": "Against PySCF's r²SCAN with all electrons in 11 small molecules, the gradients at In, Ga and Zn were on average 10 to 12% too small with the usual potentials, and 2 to 4% with semicore ones, which free the next s and p shells. With either they were about 4% too small at O, and 3% too large at H. In four cells of amorphous InGaZnO₄, semicore potentials raised In's by 10%, Ga's by 9% and Zn's by 4%. No value here is corrected for that. In five defects' cells with the usual potentials, a cutoff of 600 eV or four k-points moved an element's in r²SCAN by under 1% on average. No larger cell was tried, and no second code has repeated a film.", "lab_check": "Against seven measured couplings of Zn, Ga and O in crystalline oxides and hydroxides, r²SCAN's median miss was 20%, which misses our bar of 15%, LAK's 20% and HSE06's 18%. r²SCAN's were 20 to 26% too small at three Ga, 43% at the one Zn, and up to 17% too large at three O. With semicore potentials, which we tried afterwards, its median miss was 18%. We found none at In or H, or in a film.", "series": "Quadrupole couplings: single H atoms in oxygen vacancies in amorphous In–Zn oxide (In:Zn = 5:1)", "cell": {"name": "cell 6, site 158", "atoms_with_no_defect": "In60 Zn12 O102", "side_Å": 13.24, "film's_density_g/cm³": 6.63}, "charge": "−1", "hydrogen_is": "H on metal", "metals_about_the_vacant_site_in_the_perfect_film": "InZn2", "atoms_within_4_Å_of_the_defect_or_described_below,_by_their_numbers_in_this_cell,_xyz_in_Å": "the vacant site: -0.20 -0.04 2.28; H 173: 0.00 0.00 0.00; Zn 62: -1.16 0.00 1.16; Zn 61: 0.47 -1.38 2.85; In 15: -0.49 1.12 3.61; In 54: 1.88 -0.27 0.15; O 126: 0.64 -1.48 -1.71; O 131: 1.10 2.05 0.56; O 156: -1.62 0.32 -2.08; O 148: -2.16 -1.53 0.41; In 22: 0.38 0.50 -2.63; O 130: 1.49 -2.01 1.19; O 83: -2.22 1.60 0.81; O 114: -0.83 -2.71 3.33; O 150: 2.36 0.74 -1.68; In 57: -1.30 -2.30 -1.41; O 75: 1.74 1.69 4.05; O 125: -0.83 -0.66 5.33; O 129: -0.46 3.10 2.83; O 166: 2.21 -1.58 3.84; O 149: 3.05 0.54 1.80; In 25: -0.69 3.30 0.76; O 104: -2.69 1.67 4.03; In 33: -2.83 1.87 -1.24; In 30: 2.44 2.60 2.09; In 55: 2.16 2.84 -1.16; In 56: -2.13 -3.27 1.74; In 49: 3.18 0.20 4.02; O 139: -4.06 -0.10 2.18; O 160: 0.51 2.63 -2.88; O 119: -0.73 -3.87 -0.01", "about_this_form": ["In r²SCAN this form's highest filled level lies over the conduction edge or within 0.3 eV of it, so in a larger cell the band may take its electrons.", "Its H is bonded as at charge +1, and metals nearby trap the two further electrons. Except in Ga-rich films with no In, such forms nearly always lie over their site's form at +1 in HSE06, even with the Fermi level at the conduction edge."], "nuclei": [{"nucleus": "²H of atom 173", "is": "an H on metal", "neighbours_(and_how_many_O_each_metal_has)": "Zn at 1.64 Å (2 O), In at 1.91 Å (6 O); nearest O at 2.35 and 2.39 Å", "C_Q_MHz": {"r²SCAN": 0.067, "LAK": 0.069, "HSE06": 0.069}, "η": {"r²SCAN": 0.34, "LAK": 0.34, "HSE06": 0.34}}, {"nucleus": "¹⁷O of atom 139", "is": "the most changed O within 4 Å", "neighbours_(and_how_many_O_each_metal_has)": "In at 2.03 Å (5 O), In at 2.07 Å (5 O), In at 2.13 Å (5 O)", "from_the_defect_Å": 3.86, "in_the_perfect_film": "In at 2.07 Å (5 O), In at 2.15 Å (5 O), Zn at 2.20 Å (4 O), In at 2.21 Å (5 O)", "moved_from_there_Å": 0.24, "in_the_perfect_film_in_r²SCAN": {"C_Q_MHz": 2.86, "η": 0.41}, "C_Q_MHz": {"r²SCAN": 5.44, "LAK": 4.99, "HSE06": 5.73}, "η": {"r²SCAN": 0.13, "LAK": 0.15, "HSE06": 0.13}}, {"nucleus": "⁶⁷Zn of atom 62", "is": "the nearest metal to an H on metal", "neighbours": "O at 1.96 and 1.97 Å; H at 1.64 Å; nearest metal Zn at 2.73 Å", "from_the_defect_Å": 1.47, "in_the_perfect_film": "O at 1.87, 1.90, 1.91 and 2.20 Å; nearest metal In at 3.08 Å", "moved_from_there_Å": 0.65, "in_the_perfect_film_in_r²SCAN": {"C_Q_MHz": 39.0, "η": 0.07}, "C_Q_MHz": {"r²SCAN": 8.5, "LAK": 7.9, "HSE06": 8.5}, "η": {"r²SCAN": 0.82, "LAK": 0.85, "HSE06": 0.83}}, {"nucleus": "¹¹⁵In of atom 15", "is": "a metal with a share of the trapped electrons", "neighbours": "O at 2.13, 2.27, 2.31, 2.34 and 2.49 Å; nearest metal Zn at 2.78 Å", "from_the_defect_Å": 1.79, "in_the_perfect_film": "O at 2.03, 2.12, 2.16, 2.23, 2.24 and 2.35 Å; nearest metal In at 3.07 Å", "moved_from_there_Å": 0.25, "s_electrons_gained_in_r²SCAN": 0.12, "in_the_perfect_film_in_r²SCAN": {"C_Q_MHz": -248, "η": 0.36}, "C_Q_MHz": {"r²SCAN": -308, "LAK": -320, "HSE06": -332}, "η": {"r²SCAN": 0.19, "LAK": 0.2, "HSE06": 0.21}}], "other_atoms_within_4_Å": {"columns": "the atom (and its neighbours), its distance from the defect in Å, C_Q in MHz in the perfect film in r²SCAN, the same here in r²SCAN, LAK and HSE06, and η here in r²SCAN", "rows": ["Zn 61 (3 O, was 4 O) 1.61 18.6 -14.4 -14.0 -14.3 0.44", "In 54 (6 O and 1 H, was 6 O) 1.91 -293 218 218 228 0.90", "O 126 (In4) 2.36 2.13 -2.09 -2.05 -2.17 0.89", "O 131 (In4) 2.39 1.86 2.93 2.85 3.04 0.25", "O 156 (In3) 2.65 3.52 3.12 2.89 3.30 0.75", "O 148 (In3Zn) 2.68 -2.37 -2.06 -2.05 -2.08 0.57", "In 22 (5 O) 2.70 241 226 223 237 0.23", "O 130 (In2Zn2) 2.77 -2.88 -2.69 -2.53 -2.81 0.96", "O 83 (In3Zn) 2.85 0.72 1.66 1.54 1.71 0.87", "O 114 (In3Zn) 2.94 -1.83 1.99 1.87 2.07 0.54", "O 150 (In4) 2.99 -1.51 -1.12 -1.06 -1.22 0.26", "In 57 (5 O) 3.00 -154 129 128 136 0.75", "O 75 (In4) 3.14 -2.17 2.01 1.91 2.18 0.66", "O 125 (In4) 3.17 -1.84 1.78 1.76 1.83 0.52", "O 129 (In3, was In4) 3.20 3.20 4.49 4.15 4.74 0.46", "O 166 (InZn3) 3.26 2.84 3.17 3.01 3.25 0.25", "O 149 (In4) 3.34 2.53 2.05 1.89 2.24 0.56", "In 25 (6 O) 3.46 -291 -275 -272 -289 0.43", "O 104 (In4) 3.49 2.79 3.15 2.99 3.31 0.60", "In 33 (5 O) 3.62 119 113 112 120 0.47", "In 30 (6 O, was 7 O) 3.74 -272 231 230 242 0.78", "In 55 (6 O) 3.75 173 173 173 182 0.68", "In 56 (6 O) 3.80 -233 -236 -234 -248 0.92", "In 49 (5 O) 3.81 150 139 138 148 0.74", "O 160 (In3Zn) 3.93 3.28 3.45 3.24 3.56 0.77", "O 119 (In4) 3.94 1.79 1.98 1.82 2.13 0.71"]}, "run_times": ["r²SCAN ground state, with core levels and field gradients, in VASP, 2 runs (174 atoms): 657 to 717 s each on 16 vCPUs (AMD EPYC, Intel Xeon).", "LAK ground state, with core levels and field gradients, in VASP (174 atoms): 674 s on 16 vCPUs (Intel Xeon).", "HSE06 ground state, with core levels and field gradients, in VASP (174 atoms): 2,523 s on 16 vCPUs (AMD EPYC)."]}